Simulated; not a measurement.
{"material": "amorphous Ta₀.₈Sc₀.₂O₂.₃ on 4H-SiC", "family": "amorphous insulators on GaN and silicon carbide", "design": {"channel": "4H-SiC", "host": "Ta", "guest": "Sc", "share": 0.2, "nitrogen": 0}, "what": "one periodic stack of amorphous Ta₀.₈Sc₀.₂O₂.₃ and 4H-SiC(0001), with two interfaces", "formula": "Sc6Ta24C120H24O81Si120", "method": "Quenched from the melt with the learned potential PET-MAD, and partly relaxed in r²SCAN with the channel's inner planes held. The barriers use this stack's line-up, HSE06 edges for the channel, and dielectric-dependent PBE0 edges for the vibrating glass. The channel is two mirrored halves, whose backs are capped with hydrogen and face each other across a gap.", "check_against_measurements": {"summary": "Barriers for holes were compared with 18 photoemission values from three groups, mostly of simple oxides on GaN. A change of insulator within one group's values was 0.63 eV off, against 1.03 eV for predicting no change, but among the metal oxides alone it was hardly better than predicting no change. Barriers for electrons failed the same check (1.6 eV off, no better than no change), and oxynitrides, the interface's own dipole and the other properties are unchecked.", "properties": {"barrier for holes": {"bar": "missed, with an error in a change of 0.63 eV, where 0.5 was allowed and predicting no change gives 1.03", "least_change_taken_as_resolved": "0.65 eV"}}, "failed": {"barrier for electrons": "an error in a change of 1.63 eV, against a bar of 0.50 and 1.60 for predicting no change"}}, "known_limit": "Against 12 measured cases on GaN and SiC, ten of this method's conduction edges were within about 0.8 eV, as often high as low. MgO's was about 3 eV too low, and that of an oxide of Al and Ti 1.5 eV too high. So a change in the barrier for electrons between insulators was no better than predicting none.", "caveats": ["By our own rule, a cell is partly crystallised if its cations' strongest Bragg peak is over half a perfect crystal's. Glassy ones have 0.15 to 0.4 of it, and some lie between.", "The hybrid's gaps of these glasses can miss those of real films by about 2 eV either way. Silica's is 9.9 eV against a measured 8.9 (Afanas'ev and Stesmans, 2000), and MgO's barriers on GaN are 2.3 eV for holes and 0.1 for electrons, against a measured 1.2 and 2.8 (Supardan and colleagues, 2019)."], "quench_ps": 13.8, "partly_crystallised": false, "strongest_bragg_peak_of_the_cations": 0.288, "barriers_ev": {"electrons": 0.608, "holes": 1.97}, "r2scan_gap_at_one_k_point_ev": 2.588, "largest_force_left_ev_angstrom": 0.332, "structure_from_learned_potential": {"lattice_angstrom": [[9.228, 5.328, 0.0], [-9.228, 5.328, 0.0], [0.0, 0.0, 46.14]], "sites_fractional": [["Si", 0.0028, 0.503, 0.5946], ["Si", 0.1698, 0.8383, 0.593], ["Si", 0.0037, 0.005, 0.5924], ["Si", 0.1695, 0.3388, 0.5932], ["Si", 0.3337, 0.6698, 0.5951], ["Si", 0.3376, 0.1739, 0.5951], ["Si", 0.512, 0.5074, 0.5971], ["Si", 0.6702, 0.8415, 0.5949], ["Si", 0.4979, 0.9983, 0.5943], ["Si", 0.6642, 0.3307, 0.5923], ["Si", 0.8376, 0.6734, 0.595], ["Si", 0.833, 0.1703, 0.5929], ["C", 0.1681, 0.6696, 0.5805], ["C", 0.3354, 0.0046, 0.5805], ["C", 0.1703, 0.1718, 0.5803], ["C", 0.341, 0.5059, 0.582], ["C", 0.5004, 0.8338, 0.5807], ["C", 0.5021, 0.3394, 0.5803], ["C", 0.6716, 0.674, 0.5816], ["C", 0.8358, 0.0046, 0.5801], ["C", 0.6645, 0.164, 0.5793], ["C", 0.8347, 0.5031, 0.5814], ["C", 0.0028, 0.8362, 0.5799], ["C", 0.0006, 0.3365, 0.58], ["Si", 0.1669, 0.667, 0.5395], ["Si", 0.334, 0.0011, 0.5396], ["Si", 0.1676, 0.1677, 0.5395], ["Si", 0.3357, 0.5015, 0.5403], ["Si", 0.4999, 0.833, 0.5397], ["Si", 0.4999, 0.3348, 0.5397], ["Si", 0.667, 0.6676, 0.5401], ["Si", 0.8334, 0.0006, 0.5393], ["Si", 0.6658, 0.1655, 0.539], ["Si", 0.8337, 0.5009, 0.5399], ["Si", 0.0002, 0.8332, 0.5392], ["Si", 0.9998, 0.3338, 0.5393], ["C", 0.1667, 0.5, 0.5258], ["C", 0.3333, 0.8333, 0.5258], ["C", 0.1667, 1.0, 0.5258], ["C", 0.3333, 0.3333, 0.5258], ["C", 0.5, 0.6667, 0.5258], ["C", 0.5, 0.1667, 0.5258], ["C", 0.6667, 0.5, 0.5258], ["C", 0.8333, 0.8333, 0.5258], ["C", 0.6667, 1.0, 0.5258], ["C", 0.8333, 0.3333, 0.5258], ["C", 0.0, 0.6667, 0.5258], ["C", 0.0, 0.1667, 0.5258], ["Si", 0.1667, 0.5, 0.4848], ["Si", 0.3333, 0.8333, 0.4848], ["Si", 0.1667, 1.0, 0.4848], ["Si", 0.3333, 0.3333, 0.4848], ["Si", 0.5, 0.6667, 0.4848], ["Si", 0.5, 0.1667, 0.4848], ["Si", 0.6667, 0.5, 0.4848], ["Si", 0.8333, 0.8333, 0.4848], ["Si", 0.6667, 1.0, 0.4848], ["Si", 0.8333, 0.3333, 0.4848], ["Si", 0.0, 0.6667, 0.4848], ["Si", 0.0, 0.1667, 0.4848], ["C", 0.1667, 0.6667, 0.4711], ["C", 0.3333, 0.0, 0.4711], ["C", 0.1667, 0.1667, 0.4711], ["C", 0.3333, 0.5, 0.4711], ["C", 0.5, 0.8333, 0.4711], ["C", 0.5, 0.3333, 0.4711], ["C", 0.6667, 0.6667, 0.4711], ["C", 0.8333, 0.0, 0.4711], ["C", 0.6667, 0.1667, 0.4711], ["C", 0.8333, 0.5, 0.4711], ["C", 0.0, 0.8333, 0.4711], ["C", 0.0, 0.3333, 0.4711], ["Si", 0.1667, 0.6667, 0.4302], ["Si", 0.3333, 0.0, 0.4302], ["Si", 0.1667, 0.1667, 0.4302], ["Si", 0.3333, 0.5, 0.4302], ["Si", 0.5, 0.8333, 0.4302], ["Si", 0.5, 0.3333, 0.4302], ["Si", 0.6667, 0.6667, 0.4302], ["Si", 0.8333, 0.0, 0.4302], ["Si", 0.6667, 0.1667, 0.4302], ["Si", 0.8333, 0.5, 0.4302], ["Si", 0.0, 0.8333, 0.4302], ["Si", 0.0, 0.3333, 0.4302], ["C", 1.0, 0.5, 0.4167], ["C", 0.1667, 0.8333, 0.4167], ["C", 0.0, 0.0, 0.4167], ["C", 0.1667, 0.3333, 0.4167], ["C", 0.3333, 0.6667, 0.4167], ["C", 0.3333, 0.1667, 0.4167], ["C", 0.5, 0.5, 0.4167], ["C", 0.6667, 0.8333, 0.4167], ["C", 0.5, 1.0, 0.4167], ["C", 0.6667, 0.3333, 0.4167], ["C", 0.8333, 0.6667, 0.4167], ["C", 0.8333, 0.1667, 0.4167], ["Si", 1.0, 0.5, 0.3757], ["Si", 0.1667, 0.8333, 0.3757], ["Si", 0.0, 0.0, 0.3757], ["Si", 0.1667, 0.3333, 0.3757], ["Si", 0.3333, 0.6667, 0.3757], ["Si", 0.3333, 0.1667, 0.3757], ["Si", 0.5, 0.5, 0.3757], ["Si", 0.6667, 0.8333, 0.3757], ["Si", 0.5, 1.0, 0.3757], ["Si", 0.6667, 0.3333, 0.3757], ["Si", 0.8333, 0.6667, 0.3757], ["Si", 0.8333, 0.1667, 0.3757], ["C", 0.1667, 0.6667, 0.362], ["C", 0.3333, 0.0, 0.362], ["C", 0.1667, 0.1667, 0.362], ["C", 0.3333, 0.5, 0.362], ["C", 0.5, 0.8333, 0.362], ["C", 0.5, 0.3333, 0.362], ["C", 0.6667, 0.6667, 0.362], ["C", 0.8333, 0.0, 0.362], ["C", 0.6667, 0.1667, 0.362], ["C", 0.8333, 0.5, 0.362], ["C", 0.0, 0.8333, 0.362], ["C", 0.0, 0.3333, 0.362], ["H", 0.1667, 0.6667, 0.3388], ["H", 0.3333, 0.0, 0.3388], ["H", 0.1667, 0.1667, 0.3388], ["H", 0.3333, 0.5, 0.3388], ["H", 0.5, 0.8333, 0.3388], ["H", 0.5, 0.3333, 0.3388], ["H", 0.6667, 0.6667, 0.3388], ["H", 0.8333, 0.0, 0.3388], ["H", 0.6667, 0.1667, 0.3388], ["H", 0.8333, 0.5, 0.3388], ["H", 0.0, 0.8333, 0.3388], ["H", 0.0, 0.3333, 0.3388], ["Si", 0.9947, 0.5001, 0.0001], ["Si", 0.1643, 0.8356, 0.0], ["Si", 0.9918, 0.0063, 0.9987], ["Si", 0.1634, 0.3386, 0.9993], ["Si", 0.3328, 0.6696, 0.0005], ["Si", 0.3273, 0.1676, 0.0004], ["Si", 0.4985, 0.5064, 0.999], ["Si", 0.6667, 0.8343, 0.0027], ["Si", 0.4937, 0.003, 0.999], ["Si", 0.6626, 0.3332, 0.0003], ["Si", 0.8258, 0.6653, 0.9995], ["Si", 0.8232, 0.1633, 0.9991], ["C", 0.1633, 0.6675, 0.0134], ["C", 0.3292, 0.0019, 0.0141], ["C", 0.1622, 0.1701, 0.0127], ["C", 0.3312, 0.5022, 0.0136], ["C", 0.4978, 0.8371, 0.013], ["C", 0.4959, 0.336, 0.0124], ["C", 0.6632, 0.6664, 0.015], ["C", 0.8294, 0.0037, 0.0148], ["C", 0.6612, 0.1663, 0.0137], ["C", 0.8299, 0.5007, 0.0134], ["C", 0.9955, 0.8363, 0.0117], ["C", 0.9929, 0.3315, 0.0127], ["Si", 0.166, 0.6668, 0.0545], ["Si", 0.3329, 0.0004, 0.0546], ["Si", 0.1657, 0.1672, 0.0541], ["Si", 0.3333, 0.5003, 0.0544], ["Si", 0.4994, 0.8342, 0.0544], ["Si", 0.4993, 0.334, 0.0541], ["Si", 0.6661, 0.6662, 0.055], ["Si", 0.8332, 0.0012, 0.055], ["Si", 0.6659, 0.1663, 0.0545], ["Si", 0.8329, 0.5001, 0.0544], ["Si", 0.9991, 0.8341, 0.0537], ["Si", 0.9984, 0.3325, 0.0541], ["C", 0.1667, 0.5, 0.0681], ["C", 0.3333, 0.8333, 0.0681], ["C", 0.1667, 1.0, 0.0681], ["C", 0.3333, 0.3333, 0.0681], ["C", 0.5, 0.6667, 0.0681], ["C", 0.5, 0.1667, 0.0681], ["C", 0.6667, 0.5, 0.0681], ["C", 0.8333, 0.8333, 0.0681], ["C", 0.6667, 1.0, 0.0681], ["C", 0.8333, 0.3333, 0.0681], ["C", 0.0, 0.6667, 0.0681], ["C", 0.0, 0.1667, 0.0681], ["Si", 0.1667, 0.5, 0.1091], ["Si", 0.3333, 0.8333, 0.1091], ["Si", 0.1667, 1.0, 0.1091], ["Si", 0.3333, 0.3333, 0.1091], ["Si", 0.5, 0.6667, 0.1091], ["Si", 0.5, 0.1667, 0.1091], ["Si", 0.6667, 0.5, 0.1091], ["Si", 0.8333, 0.8333, 0.1091], ["Si", 0.6667, 1.0, 0.1091], ["Si", 0.8333, 0.3333, 0.1091], ["Si", 0.0, 0.6667, 0.1091], ["Si", 0.0, 0.1667, 0.1091], ["C", 0.1667, 0.6667, 0.1228], ["C", 0.3333, 0.0, 0.1228], ["C", 0.1667, 0.1667, 0.1228], ["C", 0.3333, 0.5, 0.1228], ["C", 0.5, 0.8333, 0.1228], ["C", 0.5, 0.3333, 0.1228], ["C", 0.6667, 0.6667, 0.1228], ["C", 0.8333, 0.0, 0.1228], ["C", 0.6667, 0.1667, 0.1228], ["C", 0.8333, 0.5, 0.1228], ["C", 0.0, 0.8333, 0.1228], ["C", 0.0, 0.3333, 0.1228], ["Si", 0.1667, 0.6667, 0.1637], ["Si", 0.3333, 0.0, 0.1637], ["Si", 0.1667, 0.1667, 0.1637], ["Si", 0.3333, 0.5, 0.1637], ["Si", 0.5, 0.8333, 0.1637], ["Si", 0.5, 0.3333, 0.1637], ["Si", 0.6667, 0.6667, 0.1637], ["Si", 0.8333, 0.0, 0.1637], ["Si", 0.6667, 0.1667, 0.1637], ["Si", 0.8333, 0.5, 0.1637], ["Si", 0.0, 0.8333, 0.1637], ["Si", 0.0, 0.3333, 0.1637], ["C", 1.0, 0.5, 0.1772], ["C", 0.1667, 0.8333, 0.1772], ["C", 0.0, 0.0, 0.1772], ["C", 0.1667, 0.3333, 0.1772], ["C", 0.3333, 0.6667, 0.1772], ["C", 0.3333, 0.1667, 0.1772], ["C", 0.5, 0.5, 0.1772], ["C", 0.6667, 0.8333, 0.1772], ["C", 0.5, 1.0, 0.1772], ["C", 0.6667, 0.3333, 0.1772], ["C", 0.8333, 0.6667, 0.1772], ["C", 0.8333, 0.1667, 0.1772], ["Si", 1.0, 0.5, 0.2183], ["Si", 0.1667, 0.8333, 0.2183], ["Si", 0.0, 0.0, 0.2183], ["Si", 0.1667, 0.3333, 0.2183], ["Si", 0.3333, 0.6667, 0.2183], ["Si", 0.3333, 0.1667, 0.2183], ["Si", 0.5, 0.5, 0.2183], ["Si", 0.6667, 0.8333, 0.2183], ["Si", 0.5, 1.0, 0.2183], ["Si", 0.6667, 0.3333, 0.2183], ["Si", 0.8333, 0.6667, 0.2183], ["Si", 0.8333, 0.1667, 0.2183], ["C", 0.1667, 0.6667, 0.2319], ["C", 0.3333, 0.0, 0.2319], ["C", 0.1667, 0.1667, 0.2319], ["C", 0.3333, 0.5, 0.2319], ["C", 0.5, 0.8333, 0.2319], ["C", 0.5, 0.3333, 0.2319], ["C", 0.6667, 0.6667, 0.2319], ["C", 0.8333, 0.0, 0.2319], ["C", 0.6667, 0.1667, 0.2319], ["C", 0.8333, 0.5, 0.2319], ["C", 0.0, 0.8333, 0.2319], ["C", 0.0, 0.3333, 0.2319], ["H", 0.1667, 0.6667, 0.2551], ["H", 0.3333, 0.0, 0.2551], ["H", 0.1667, 0.1667, 0.2551], ["H", 0.3333, 0.5, 0.2551], ["H", 0.5, 0.8333, 0.2551], ["H", 0.5, 0.3333, 0.2551], ["H", 0.6667, 0.6667, 0.2551], ["H", 0.8333, 0.0, 0.2551], ["H", 0.6667, 0.1667, 0.2551], ["H", 0.8333, 0.5, 0.2551], ["H", 0.0, 0.8333, 0.2551], ["H", 0.0, 0.3333, 0.2551], ["O", 0.1647, 0.4406, 0.9071], ["Ta", 0.6243, 0.4142, 0.7362], ["O", 0.818, 0.1708, 0.6287], ["O", 0.9891, 0.4936, 0.8062], ["O", 0.5002, 0.2796, 0.7064], ["O", 0.5053, 0.9719, 0.7924], ["O", 0.661, 0.3193, 0.9651], ["O", 0.7206, 0.4562, 0.6692], ["O", 0.2433, 0.3772, 0.6823], ["O", 0.6929, 0.06, 0.912], ["O", 0.7616, 0.3471, 0.9098], ["Ta", 0.6925, 0.5911, 0.7938], ["O", 0.7295, 0.7678, 0.7825], ["O", 0.2815, 0.2931, 0.8216], ["O", 0.3491, 0.1839, 0.6298], ["Ta", 0.6619, 0.0943, 0.77], ["O", 0.1719, 0.8441, 0.6294], ["O", 0.1778, 0.6767, 0.9154], ["O", 0.5502, 0.5235, 0.6325], ["Ta", 0.8503, 0.3558, 0.8311], ["O", 0.793, 0.1419, 0.9625], ["O", 0.1695, 0.3561, 0.6279], ["O", 0.9948, 0.3549, 0.6775], ["Ta", 0.167, 0.5264, 0.9431], ["O", 0.5774, 0.9642, 0.7349], ["O", 0.1125, 0.0451, 0.682], ["Sc", 0.5005, 0.236, 0.6598], ["Ta", 0.6538, 0.1972, 0.934], ["O", 0.0443, 0.0185, 0.7951], ["O", 0.5103, 0.5303, 0.9637], ["Ta", 0.312, 0.8333, 0.6605], ["O", 0.7901, 0.5192, 0.7661], ["Ta", 0.3526, 0.5111, 0.8205], ["Ta", 0.2111, 0.5163, 0.7489], ["O", 0.0976, 0.6027, 0.7516], ["Ta", 0.2959, 0.01, 0.9391], ["O", 0.1826, 0.8496, 0.9645], ["O", 0.6864, 0.5665, 0.7119], ["O", 0.6378, 0.8058, 0.9177], ["Ta", 0.9025, 0.9388, 0.7623], ["O", 0.3288, 0.6647, 0.9647], ["Ta", 0.567, 0.7906, 0.7149], ["O", 0.0025, 0.5007, 0.9641], ["Ta", 0.3785, 0.8723, 0.8258], ["O", 0.974, 0.4875, 0.8667], ["O", 0.3116, 0.9966, 0.7359], ["Ta", 0.9722, 0.9056, 0.8885], ["O", 0.9224, 0.0666, 0.9027], ["O", 0.9324, 0.7246, 0.8782], ["O", 0.4865, 0.9759, 0.6299], ["Sc", 0.8288, 0.3574, 0.6549], ["O", 0.8628, 0.789, 0.6793], ["O", 0.0083, 0.9983, 0.6274], ["O", 0.2636, 0.7617, 0.8585], ["O", 0.8209, 0.0615, 0.7708], ["Ta", 0.016, 0.6673, 0.7837], ["Sc", 0.4889, 0.0805, 0.7142], ["O", 0.9952, 0.808, 0.7568], ["O", 0.1657, 0.3674, 0.9644], ["Ta", 0.694, 0.615, 0.6659], ["O", 0.4826, 0.0159, 0.9635], ["O", 0.3305, 0.0343, 0.8267], ["O", 0.1593, 0.9782, 0.9111], ["O", 0.5295, 0.4555, 0.766], ["O", 0.5135, 0.8854, 0.6812], ["O", 0.0991, 0.0409, 0.8578], ["Ta", 0.6662, 0.6593, 0.9373], ["O", 0.6547, 0.3064, 0.6267], ["O", 0.3153, 0.6721, 0.6309], ["O", 0.6436, 0.2321, 0.7457], ["Ta", 0.7361, 0.0174, 0.8719], ["O", 0.8338, 0.048, 0.6825], ["O", 0.6609, 0.1725, 0.6741], ["O", 0.6843, 0.834, 0.9678], ["O", 0.4036, 0.6452, 0.7352], ["Sc", 0.0518, 0.1979, 0.6981], ["O", 0.7414, 0.8417, 0.7313], ["O", 0.88, 0.6713, 0.8113], ["O", 0.804, 0.8938, 0.8624], ["Sc", 0.7886, 0.5104, 0.883], ["O", 0.1926, 0.7856, 0.801], ["Ta", 0.6906, 0.0186, 0.6576], ["O", 0.8009, 0.6471, 0.9648], ["O", 0.2388, 0.4632, 0.7855], ["O", 0.2502, 0.6566, 0.6821], ["O", 0.5683, 0.678, 0.6827], ["O", 0.4686, 0.1228, 0.9163], ["Ta", 0.1781, 0.474, 0.6604], ["O", 0.5598, 0.9539, 0.8521], ["O", 0.2612, 0.5043, 0.855], ["O", 0.4005, 0.707, 0.815], ["Ta", 0.1643, 0.5825, 0.8794], ["O", 0.9708, 0.0292, 0.9644], ["O", 0.7205, 0.4087, 0.844], ["Ta", 0.1925, 0.094, 0.8232], ["O", 0.3126, 0.1539, 0.9643], ["O", 0.0299, 0.0514, 0.7331], ["Sc", 0.1289, 0.9259, 0.7203], ["O", 0.8472, 0.1932, 0.8522], ["O", 0.6789, 0.8688, 0.6302], ["Ta", 0.8081, 0.9824, 0.9368], ["O", 0.7395, 0.2354, 0.8006], ["O", 0.128, 0.8057, 0.6811], ["O", 0.5456, 0.5467, 0.8228], ["O", 0.8697, 0.8323, 0.9252], ["O", 0.1019, 0.3431, 0.732], ["O", 0.0069, 0.4979, 0.6301], ["Ta", 0.0317, 0.8866, 0.6572], ["O", 0.3749, 0.0224, 0.6756], ["O", 0.6511, 0.5424, 0.9071], ["O", 0.8492, 0.6944, 0.6308]]}, "structure_after_r2scan": {"lattice_angstrom": [[9.228, 5.328, 0.0], [-9.228, 5.328, 0.0], [0.0, 0.0, 46.14]], "sites_fractional": [["Si", 0.0006, 0.4978, 0.5949], ["Si", 0.1704, 0.8336, 0.5928], ["Si", 0.0038, 0.9993, 0.5934], ["Si", 0.1683, 0.3342, 0.5935], ["Si", 0.3333, 0.6667, 0.5943], ["Si", 0.338, 0.1688, 0.5956], ["Si", 0.5078, 0.5027, 0.594], ["Si", 0.6698, 0.8355, 0.5945], ["Si", 0.4995, 0.9943, 0.5945], ["Si", 0.6643, 0.3267, 0.5927], ["Si", 0.837, 0.6673, 0.5927], ["Si", 0.833, 0.1656, 0.5935], ["C", 0.1665, 0.6649, 0.5805], ["C", 0.3363, 0.0007, 0.5808], ["C", 0.1699, 0.1674, 0.5811], ["C", 0.3377, 0.5014, 0.5813], ["C", 0.5012, 0.8306, 0.5805], ["C", 0.5015, 0.334, 0.5802], ["C", 0.6711, 0.6702, 0.5803], ["C", 0.8366, 0.0007, 0.5807], ["C", 0.6655, 0.1612, 0.5797], ["C", 0.8337, 0.4977, 0.5808], ["C", 0.0037, 0.8329, 0.5797], ["C", 0.0001, 0.3322, 0.5804], ["Si", 0.1663, 0.666, 0.5395], ["Si", 0.3342, 0.0005, 0.5397], ["Si", 0.1675, 0.1669, 0.5398], ["Si", 0.3345, 0.5005, 0.5398], ["Si", 0.5001, 0.8327, 0.5396], ["Si", 0.4998, 0.3333, 0.5395], ["Si", 0.6672, 0.6675, 0.5394], ["Si", 0.8338, 0.0002, 0.5395], ["Si", 0.6659, 0.165, 0.5392], ["Si", 0.8335, 0.4994, 0.5396], ["Si", 0.0008, 0.8332, 0.539], ["Si", 0.9995, 0.3329, 0.5395], ["C", 0.1667, 0.5, 0.5258], ["C", 0.3333, 0.8333, 0.5258], ["C", 0.1667, 1.0, 0.5258], ["C", 0.3333, 0.3333, 0.5258], ["C", 0.5, 0.6667, 0.5258], ["C", 0.5, 0.1667, 0.5258], ["C", 0.6667, 0.5, 0.5258], ["C", 0.8333, 0.8333, 0.5258], ["C", 0.6667, 1.0, 0.5258], ["C", 0.8333, 0.3333, 0.5258], ["C", 0.0, 0.6667, 0.5258], ["C", 0.0, 0.1667, 0.5258], ["Si", 0.1667, 0.5, 0.4848], ["Si", 0.3333, 0.8333, 0.4848], ["Si", 0.1667, 1.0, 0.4848], ["Si", 0.3333, 0.3333, 0.4848], ["Si", 0.5, 0.6667, 0.4848], ["Si", 0.5, 0.1667, 0.4848], ["Si", 0.6667, 0.5, 0.4848], ["Si", 0.8333, 0.8333, 0.4848], ["Si", 0.6667, 1.0, 0.4848], ["Si", 0.8333, 0.3333, 0.4848], ["Si", 0.0, 0.6667, 0.4848], ["Si", 0.0, 0.1667, 0.4848], ["C", 0.1667, 0.6667, 0.4711], ["C", 0.3333, 0.0, 0.4711], ["C", 0.1667, 0.1667, 0.4711], ["C", 0.3333, 0.5, 0.4711], ["C", 0.5, 0.8333, 0.4711], ["C", 0.5, 0.3333, 0.4711], ["C", 0.6667, 0.6667, 0.4711], ["C", 0.8333, 0.0, 0.4711], ["C", 0.6667, 0.1667, 0.4711], ["C", 0.8333, 0.5, 0.4711], ["C", 0.0, 0.8333, 0.4711], ["C", 0.0, 0.3333, 0.4711], ["Si", 0.1667, 0.6667, 0.4302], ["Si", 0.3333, 0.0, 0.4302], ["Si", 0.1667, 0.1667, 0.4302], ["Si", 0.3333, 0.5, 0.4302], ["Si", 0.5, 0.8333, 0.4302], ["Si", 0.5, 0.3333, 0.4302], ["Si", 0.6667, 0.6667, 0.4302], ["Si", 0.8333, 0.0, 0.4302], ["Si", 0.6667, 0.1667, 0.4302], ["Si", 0.8333, 0.5, 0.4302], ["Si", 0.0, 0.8333, 0.4302], ["Si", 0.0, 0.3333, 0.4302], ["C", 1.0, 0.5, 0.4167], ["C", 0.1667, 0.8333, 0.4167], ["C", 0.0, 0.0, 0.4167], ["C", 0.1667, 0.3333, 0.4167], ["C", 0.3333, 0.6667, 0.4167], ["C", 0.3333, 0.1667, 0.4167], ["C", 0.5, 0.5, 0.4167], ["C", 0.6667, 0.8333, 0.4167], ["C", 0.5, 1.0, 0.4167], ["C", 0.6667, 0.3333, 0.4167], ["C", 0.8333, 0.6667, 0.4167], ["C", 0.8333, 0.1667, 0.4167], ["Si", 1.0, 0.5, 0.3757], ["Si", 0.1667, 0.8333, 0.3757], ["Si", 0.0, 0.0, 0.3757], ["Si", 0.1667, 0.3333, 0.3757], ["Si", 0.3333, 0.6667, 0.3757], ["Si", 0.3333, 0.1667, 0.3757], ["Si", 0.5, 0.5, 0.3757], ["Si", 0.6667, 0.8333, 0.3757], ["Si", 0.5, 1.0, 0.3757], ["Si", 0.6667, 0.3333, 0.3757], ["Si", 0.8333, 0.6667, 0.3757], ["Si", 0.8333, 0.1667, 0.3757], ["C", 0.1667, 0.6667, 0.362], ["C", 0.3333, 0.0, 0.362], ["C", 0.1667, 0.1667, 0.362], ["C", 0.3333, 0.5, 0.362], ["C", 0.5, 0.8333, 0.362], ["C", 0.5, 0.3333, 0.362], ["C", 0.6667, 0.6667, 0.362], ["C", 0.8333, 0.0, 0.362], ["C", 0.6667, 0.1667, 0.362], ["C", 0.8333, 0.5, 0.362], ["C", 0.0, 0.8333, 0.362], ["C", 0.0, 0.3333, 0.362], ["H", 0.1667, 0.6667, 0.3388], ["H", 0.3333, 0.0, 0.3388], ["H", 0.1667, 0.1667, 0.3388], ["H", 0.3333, 0.5, 0.3388], ["H", 0.5, 0.8333, 0.3388], ["H", 0.5, 0.3333, 0.3388], ["H", 0.6667, 0.6667, 0.3388], ["H", 0.8333, 0.0, 0.3388], ["H", 0.6667, 0.1667, 0.3388], ["H", 0.8333, 0.5, 0.3388], ["H", 0.0, 0.8333, 0.3388], ["H", 0.0, 0.3333, 0.3388], ["Si", 0.9965, 0.498, 0.0003], ["Si", 0.1662, 0.834, 0.0001], ["Si", 0.9954, 0.0046, 0.9996], ["Si", 0.1642, 0.3355, 0.0002], ["Si", 0.3328, 0.6673, 0.0006], ["Si", 0.329, 0.167, 0.0007], ["Si", 0.4999, 0.5054, 0.9987], ["Si", 0.6677, 0.8329, 0.0015], ["Si", 0.4957, 0.002, 0.9996], ["Si", 0.6645, 0.3316, 0.0002], ["Si", 0.8265, 0.6627, 0.9994], ["Si", 0.8263, 0.1632, 0.9999], ["C", 0.1646, 0.6664, 0.0135], ["C", 0.3307, 0.0011, 0.0142], ["C", 0.1642, 0.1684, 0.0133], ["C", 0.3328, 0.501, 0.0136], ["C", 0.4991, 0.8352, 0.0126], ["C", 0.4979, 0.3355, 0.0122], ["C", 0.6645, 0.6663, 0.0146], ["C", 0.8303, 0.001, 0.0146], ["C", 0.663, 0.1654, 0.0139], ["C", 0.8314, 0.4992, 0.0133], ["C", 0.9968, 0.8339, 0.0116], ["C", 0.9947, 0.3304, 0.0134], ["Si", 0.1662, 0.6665, 0.0545], ["Si", 0.3331, 0.0003, 0.0547], ["Si", 0.1661, 0.1669, 0.0544], ["Si", 0.3337, 0.5001, 0.0544], ["Si", 0.4998, 0.8338, 0.0543], ["Si", 0.4996, 0.334, 0.054], ["Si", 0.6661, 0.6662, 0.0548], ["Si", 0.8329, 0.0004, 0.0549], ["Si", 0.6661, 0.1661, 0.0546], ["Si", 0.8331, 0.4998, 0.0544], ["Si", 0.9992, 0.8334, 0.0538], ["Si", 0.9986, 0.3322, 0.0544], ["C", 0.1667, 0.5, 0.0681], ["C", 0.3333, 0.8333, 0.0681], ["C", 0.1667, 1.0, 0.0681], ["C", 0.3333, 0.3333, 0.0681], ["C", 0.5, 0.6667, 0.0681], ["C", 0.5, 0.1667, 0.0681], ["C", 0.6667, 0.5, 0.0681], ["C", 0.8333, 0.8333, 0.0681], ["C", 0.6667, 1.0, 0.0681], ["C", 0.8333, 0.3333, 0.0681], ["C", 0.0, 0.6667, 0.0681], ["C", 0.0, 0.1667, 0.0681], ["Si", 0.1667, 0.5, 0.1091], ["Si", 0.3333, 0.8333, 0.1091], ["Si", 0.1667, 1.0, 0.1091], ["Si", 0.3333, 0.3333, 0.1091], ["Si", 0.5, 0.6667, 0.1091], ["Si", 0.5, 0.1667, 0.1091], ["Si", 0.6667, 0.5, 0.1091], ["Si", 0.8333, 0.8333, 0.1091], ["Si", 0.6667, 1.0, 0.1091], ["Si", 0.8333, 0.3333, 0.1091], ["Si", 0.0, 0.6667, 0.1091], ["Si", 0.0, 0.1667, 0.1091], ["C", 0.1667, 0.6667, 0.1228], ["C", 0.3333, 0.0, 0.1228], ["C", 0.1667, 0.1667, 0.1228], ["C", 0.3333, 0.5, 0.1228], ["C", 0.5, 0.8333, 0.1228], ["C", 0.5, 0.3333, 0.1228], ["C", 0.6667, 0.6667, 0.1228], ["C", 0.8333, 0.0, 0.1228], ["C", 0.6667, 0.1667, 0.1228], ["C", 0.8333, 0.5, 0.1228], ["C", 0.0, 0.8333, 0.1228], ["C", 0.0, 0.3333, 0.1228], ["Si", 0.1667, 0.6667, 0.1637], ["Si", 0.3333, 0.0, 0.1637], ["Si", 0.1667, 0.1667, 0.1637], ["Si", 0.3333, 0.5, 0.1637], ["Si", 0.5, 0.8333, 0.1637], ["Si", 0.5, 0.3333, 0.1637], ["Si", 0.6667, 0.6667, 0.1637], ["Si", 0.8333, 0.0, 0.1637], ["Si", 0.6667, 0.1667, 0.1637], ["Si", 0.8333, 0.5, 0.1637], ["Si", 0.0, 0.8333, 0.1637], ["Si", 0.0, 0.3333, 0.1637], ["C", 1.0, 0.5, 0.1772], ["C", 0.1667, 0.8333, 0.1772], ["C", 0.0, 0.0, 0.1772], ["C", 0.1667, 0.3333, 0.1772], ["C", 0.3333, 0.6667, 0.1772], ["C", 0.3333, 0.1667, 0.1772], ["C", 0.5, 0.5, 0.1772], ["C", 0.6667, 0.8333, 0.1772], ["C", 0.5, 1.0, 0.1772], ["C", 0.6667, 0.3333, 0.1772], ["C", 0.8333, 0.6667, 0.1772], ["C", 0.8333, 0.1667, 0.1772], ["Si", 1.0, 0.5, 0.2183], ["Si", 0.1667, 0.8333, 0.2183], ["Si", 0.0, 0.0, 0.2183], ["Si", 0.1667, 0.3333, 0.2183], ["Si", 0.3333, 0.6667, 0.2183], ["Si", 0.3333, 0.1667, 0.2183], ["Si", 0.5, 0.5, 0.2183], ["Si", 0.6667, 0.8333, 0.2183], ["Si", 0.5, 1.0, 0.2183], ["Si", 0.6667, 0.3333, 0.2183], ["Si", 0.8333, 0.6667, 0.2183], ["Si", 0.8333, 0.1667, 0.2183], ["C", 0.1667, 0.6667, 0.2319], ["C", 0.3333, 0.0, 0.2319], ["C", 0.1667, 0.1667, 0.2319], ["C", 0.3333, 0.5, 0.2319], ["C", 0.5, 0.8333, 0.2319], ["C", 0.5, 0.3333, 0.2319], ["C", 0.6667, 0.6667, 0.2319], ["C", 0.8333, 0.0, 0.2319], ["C", 0.6667, 0.1667, 0.2319], ["C", 0.8333, 0.5, 0.2319], ["C", 0.0, 0.8333, 0.2319], ["C", 0.0, 0.3333, 0.2319], ["H", 0.1667, 0.6667, 0.2551], ["H", 0.3333, 0.0, 0.2551], ["H", 0.1667, 0.1667, 0.2551], ["H", 0.3333, 0.5, 0.2551], ["H", 0.5, 0.8333, 0.2551], ["H", 0.5, 0.3333, 0.2551], ["H", 0.6667, 0.6667, 0.2551], ["H", 0.8333, 0.0, 0.2551], ["H", 0.6667, 0.1667, 0.2551], ["H", 0.8333, 0.5, 0.2551], ["H", 0.0, 0.8333, 0.2551], ["H", 0.0, 0.3333, 0.2551], ["O", 0.1859, 0.4251, 0.9092], ["Ta", 0.6416, 0.3649, 0.743], ["O", 0.817, 0.1607, 0.6296], ["O", 0.0003, 0.4359, 0.8108], ["O", 0.5071, 0.247, 0.7124], ["O", 0.509, 0.9189, 0.7932], ["O", 0.6635, 0.315, 0.9652], ["O", 0.6858, 0.4401, 0.6707], ["O", 0.2229, 0.3398, 0.6846], ["O", 0.7055, 0.0584, 0.914], ["O", 0.7571, 0.3386, 0.9099], ["Ta", 0.7016, 0.5282, 0.8038], ["O", 0.745, 0.7064, 0.7886], ["O", 0.2928, 0.244, 0.8208], ["O", 0.3523, 0.1753, 0.6305], ["Ta", 0.6694, 0.043, 0.7722], ["O", 0.1742, 0.8352, 0.6293], ["O", 0.1536, 0.6369, 0.9135], ["O", 0.5396, 0.5201, 0.6293], ["Ta", 0.8438, 0.3102, 0.8331], ["O", 0.8016, 0.1429, 0.9634], ["O", 0.1668, 0.3464, 0.6285], ["O", 0.9829, 0.3446, 0.6792], ["Ta", 0.1697, 0.5161, 0.9437], ["O", 0.5776, 0.9218, 0.7357], ["O", 0.1155, 0.0131, 0.6832], ["Sc", 0.4955, 0.211, 0.6612], ["Ta", 0.6564, 0.1895, 0.9347], ["O", 0.0468, 0.9663, 0.795], ["O", 0.5123, 0.5305, 0.9631], ["Ta", 0.3131, 0.8103, 0.6603], ["O", 0.7981, 0.4495, 0.7778], ["Ta", 0.3547, 0.4586, 0.8226], ["Ta", 0.2055, 0.4549, 0.7499], ["O", 0.0874, 0.5329, 0.7531], ["Ta", 0.3025, 0.01, 0.9403], ["O", 0.188, 0.8462, 0.9647], ["O", 0.764, 0.5166, 0.7238], ["O", 0.6525, 0.8116, 0.9132], ["Ta", 0.8943, 0.8683, 0.7653], ["O", 0.3278, 0.6607, 0.9645], ["Ta", 0.5578, 0.7483, 0.7169], ["O", 0.0052, 0.4939, 0.9645], ["Ta", 0.3766, 0.8155, 0.8255], ["O", 0.9597, 0.4437, 0.8685], ["O", 0.306, 0.9403, 0.7347], ["Ta", 0.978, 0.887, 0.8898], ["O", 0.9335, 0.0529, 0.9034], ["O", 0.9403, 0.7036, 0.8816], ["O", 0.4941, 0.9728, 0.6304], ["Sc", 0.8233, 0.3515, 0.6562], ["O", 0.8584, 0.7602, 0.6783], ["O", 0.0073, 0.9829, 0.6286], ["O", 0.2618, 0.7106, 0.8587], ["O", 0.8175, 0.9969, 0.7731], ["Ta", 0.0145, 0.6078, 0.7863], ["Sc", 0.4907, 0.0458, 0.7155], ["O", 0.9953, 0.7454, 0.7588], ["O", 0.165, 0.3564, 0.9652], ["Ta", 0.6855, 0.6029, 0.6595], ["O", 0.4864, 0.0143, 0.9639], ["O", 0.3256, 0.9762, 0.8263], ["O", 0.1633, 0.9705, 0.9126], ["O", 0.5527, 0.4187, 0.7737], ["O", 0.5171, 0.8601, 0.6812], ["O", 0.1048, 0.0052, 0.8578], ["Ta", 0.6706, 0.6562, 0.9365], ["O", 0.6571, 0.3041, 0.6275], ["O", 0.3187, 0.6721, 0.63], ["O", 0.6596, 0.1851, 0.7475], ["Ta", 0.7182, 0.9643, 0.8759], ["O", 0.8314, 0.0247, 0.6832], ["O", 0.662, 0.158, 0.6748], ["O", 0.6846, 0.8324, 0.966], ["O", 0.3931, 0.5963, 0.7348], ["Sc", 0.0419, 0.1439, 0.7009], ["O", 0.7181, 0.7734, 0.7357], ["O", 0.912, 0.6412, 0.8158], ["O", 0.8123, 0.8656, 0.8641], ["Sc", 0.7879, 0.4944, 0.8818], ["O", 0.2034, 0.7235, 0.8004], ["Ta", 0.6901, 0.0035, 0.6579], ["O", 0.797, 0.6384, 0.9649], ["O", 0.2502, 0.4181, 0.7861], ["O", 0.2573, 0.6333, 0.6821], ["O", 0.5681, 0.638, 0.685], ["O", 0.4724, 0.1148, 0.9164], ["Ta", 0.166, 0.4448, 0.6629], ["O", 0.55, 0.8989, 0.8542], ["O", 0.2432, 0.4451, 0.8541], ["O", 0.4089, 0.6564, 0.8171], ["Ta", 0.1541, 0.5349, 0.8791], ["O", 0.9806, 0.0286, 0.9651], ["O", 0.7238, 0.3928, 0.8401], ["Ta", 0.196, 0.0453, 0.823], ["O", 0.3151, 0.1545, 0.9645], ["O", 0.0092, 0.9759, 0.7334], ["Sc", 0.118, 0.8634, 0.721], ["O", 0.8223, 0.1499, 0.8569], ["O", 0.6784, 0.8525, 0.6304], ["Ta", 0.8248, 0.9872, 0.9378], ["O", 0.7414, 0.1808, 0.8029], ["O", 0.124, 0.7716, 0.6797], ["O", 0.5482, 0.5033, 0.8301], ["O", 0.873, 0.8229, 0.9271], ["O", 0.0912, 0.2735, 0.7356], ["O", 0.9971, 0.4873, 0.6306], ["Ta", 0.0298, 0.8629, 0.6568], ["O", 0.376, 0.9986, 0.6763], ["O", 0.6567, 0.5382, 0.9069], ["O", 0.8464, 0.6792, 0.6286]]}, "definitions": "The barrier for holes is the channel's valence edge less the insulator's, and that for electrons is the insulator's conduction edge less the channel's. By our own rule, the glass's valence edge passes over one filled level for every 20 anions, which in oxides usually puts it 0.2 to 0.7 eV under the highest, and with nitrogen can put it further. Its conduction edge passes over up to as many empty levels that are spread over fewer than ten atoms.", "run_times": ["r²SCAN and HSE06 on the channel's crystal (8 atoms): 8 s on 16 vCPUs (Intel Xeon).", "melt, quench and vibrations of the glass with PET-MAD, 6 runs (99 atoms): 1,970 to 3,091 s each on 4 vCPUs (AMD EPYC).", "r²SCAN relaxation of the glass in the DFT code, 6 runs (99 atoms): 125 to 1,124 s each on 16 vCPUs (AMD EPYC, Intel Xeon).", "levels of the glass in the DFT code, once with HSE06 and twice with dielectric-dependent PBE0, 6 runs (99 atoms): 198 to 1,037 s each on 16 vCPUs (AMD EPYC, Intel Xeon).", "melt and quench of the insulator on the channel with PET-MAD, 10 runs (279 atoms): 1,355 to 2,240 s each on 16 vCPUs (AMD EPYC).", "r²SCAN relaxation of the stack in the DFT code, 10 runs (375 atoms): 198 to 651 s each on 16 vCPUs (AMD EPYC, Intel Xeon)."]}